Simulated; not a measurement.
{"formula": "C6H7N3OS", "space_group": "P-1", "property": "refractive index and optical absorption", "method": {"name": "r²SCAN+rVV10 by independent particles, moved to HSE06's gap, without excitons, local fields, phonons or spin–orbit coupling", "program": "dft", "known_error": "In our tests on three crystals of molecules or rare-gas atoms the refractive index was 6 to 9% too high, partly because their relaxed cells are denser than the measured ones."}, "notes": ["Local fields, which are strong in a molecule or a molecular ion, would lower the index most along its bonds, and can halve the birefringence, though they hardly changed a carbonate's.", "The onsets rest on HSE06's gap, which is too narrow in such crystals, and leave out excitons, which lower a real edge and so take back much of that error, or reverse it. In our two tests, that gap lay 0.3 and 0.4 eV above the measured edge of absorption.", "Coordinates of k are in the reciprocal axes of the conventional cell.", "The remaining notes are on the crystal's structure and ground state.", "In a crystal of molecules, the gap in r²SCAN+rVV10 was typically 35 to 45% narrower than by G₀W₀ in our tests."], "structure": {"cell": {"a": 6.814, "b": 7.404, "c": 7.681, "alpha": 89.92, "beta": 65.12, "gamma": 73.35}, "sites": [["C", "2i", -0.0147, 0.1217, 0.2319], ["C", "2i", 0.0492, 0.551, 0.7508], ["C", "2i", 0.048, 0.2693, 0.1406], ["C", "2i", 0.201, 0.5187, 0.5556], ["C", "2i", 0.2535, 0.6761, 0.4598], ["C", "2i", 0.296, 0.3158, 0.4654], ["H", "2i", -0.0059, 0.5701, 0.1833], ["H", "2i", 0.0474, -0.0232, 0.1614], ["H", "2i", 0.1689, 0.2448, -0.0103], ["H", "2i", 0.2054, 0.9621, 0.5201], ["H", "2i", 0.4133, 0.9998, 0.7114], ["H", "2i", 0.4405, 0.0361, 0.1648], ["H", "2i", 0.4936, 0.3768, 0.2002], ["O", "2i", 0.2365, 0.1905, 0.5644], ["N", "2i", 0.1588, 0.8473, 0.5788], ["N", "2i", 0.4446, 0.9181, 0.8099], ["N", "2i", 0.4496, 0.2712, 0.2796], ["S", "2i", 0.4097, 0.679, 0.2212]], "relaxed_in": "r²SCAN+rVV10", "starting_structure": "a measured one from the Crystallography Open Database"}, "values": {"refractive_index_at_long_wavelengths": 1.96, "electronic_permittivity": 3.84, "refractive_index_at_589_nm": 2.07, "refractive_index_at_589_nm_by_polarisation": {"at 18° from a": 1.67, "at 6° from b": 2.15, "at 39° from c": 2.34}, "birefringence_at_long_wavelengths": 0.56, "birefringence_at_589_nm": 0.675, "abbe_number": 9.2, "onset_of_direct_absorption_at_1_per_μm_eV": 3.11, "onset_above_band_gap_eV": 0.03, "onset_of_direct_absorption_at_10_per_μm_eV": 3.18, "direct_absorption_at_589_nm_per_μm": 0, "efficiency_of_an_ideal_solar_cell_0.5_μm_thick_by_direct_absorption_percent": 3.4}, "ground_state": {"method": "r²SCAN+rVV10", "program": "dft", "energy_above_hull_meV_per_atom": 210, "magnetic_order": "none"}, "notes_on_the_results": {"notes": ["Every transition is moved up by 0.68 eV, which makes the least direct gap 3.11 eV, as in HSE06. The band gap in HSE06 is 3.07 eV, and without phonons nothing is absorbed between the two.", "The transition across r²SCAN+rVV10's least direct gap, at a point near k = (0.41, −0.02, 0.11), is weak: its Kane energy 2|p|²/m is 0.45 eV, as a mean over polarisations. The first transition at that point whose mean Kane energy is 1 eV or more lies 0.75 eV higher. But absorption is strong just above that gap, so the transition across the least direct gap doesn't describe the edge.", "The polarisations' onsets lie close together: their spread, from where one reaches 1 per μm to where all do, is 0.07 eV.", "Up to 10 eV, the mean ε₂, smoothed by 0.1 eV, has 5 peaks, of which the lowest in energy and the most prominent are 2.9 at 3.5 eV, 4.8 at 4.1 eV, 4.1 at 6.2 eV and 2.3 at 8.5 eV.", "Sunlight (AM1.5G) offers 1.5 mA/cm² above the band gap of 3.07 eV, of which a film 500 nm thick on a mirror, with no reflection at its front, absorbs 1.3. With only the radiative loss of a perfect absorber with that gap, a film's efficiency would be 3.4%.", "The remaining notes are on the crystal's structure and ground state.", "Its volume ends 5% smaller than in the measured structure from which it began. The calculation leaves out thermal and zero-point expansion."]}, "run_times": {"this_property": ["HSE06 single point with band energies (36 atoms, 36 k-points, bands at 10 k-points): 32 s on 16 vCPUs (AMD EPYC).", "r²SCAN+rVV10 single point with independent-particle optics (36 atoms, 48 k-points, 142 bands, k·p interpolation between the k-points): 20 s on 16 vCPUs (AMD EPYC).", "r²SCAN+rVV10 single point with independent-particle optics (36 atoms, 48 k-points, 1 k-point for the optics, 47 empty bands): 18 s on 16 vCPUs (AMD EPYC).", "Together these used 19 vCPU-minutes."]}}